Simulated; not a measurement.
{"material": "amorphous Al₅₆Zr₂₆Hf₁₈ oxide", "nominal_atomic_percent": {"Al": 20.59, "Hf": 6.62, "O": 63.24, "Zr": 9.56}, "how_its_cells_were_made": "The learned potential PET-MAD-S 1.6 cooled 6 melts of about 99 atoms (starting temperature 3700 to 4300 K) at 82 to 94 K/ps, with its pressure corrected to DFT's, to 45% of their starting temperature, and then to 300 K in a few ps. VASP, in r²SCAN+rVV10 without spin, then relaxed each glass's atoms and volume at 0 K. Springs kept the hot anions from pairing. So fast a quench leaves more disorder than a real glass has, and the composition may really crystallise or unmix.", "cell": "Number 1 of 6. One cell's values scatter about the glass's.", "atoms_in_the_cell": {"Al": 20, "Hf": 7, "O": 62, "Zr": 9}, "structure": {"method": "A learned potential's quench, last relaxed in r²SCAN+rVV10 by our DFT code.", "cubic_cell_side_angstrom": 10.382, "positions_angstrom": {"Al": [[5.92, 5.63, 1.07], [9.42, 7.15, 4.33], [5.12, 4.37, 4.89], [4.34, 7.81, 9.21], [10.22, 8.82, 1.96], [8.21, 3.07, 4.81], [3.08, 2.98, 2.69], [1.72, 8.56, 9.97], [1.26, 5.49, 2.9], [6.39, 2.97, 3.0], [6.69, 7.13, 5.96], [0.09, 3.36, 9.18], [7.25, 7.37, 2.69], [1.53, 8.05, 4.93], [10.32, 0.86, 0.19], [3.49, 0.06, 1.63], [6.49, 9.9, 5.82], [6.17, 10.3, 3.11], [8.54, 4.87, 7.96], [4.05, 7.32, 5.87]], "Hf": [[3.12, 5.15, 10.37], [4.87, 0.35, 8.7], [1.7, 10.37, 7.76], [3.12, 2.94, 7.37], [10.16, 3.02, 2.72], [3.88, 7.61, 2.33], [3.4, 0.59, 4.86]], "O": [[5.74, 8.98, 9.49], [1.22, 4.67, 9.68], [6.72, 1.12, 9.8], [0.08, 0.53, 6.62], [4.2, 0.83, 0.26], [7.63, 8.6, 6.58], [9.61, 3.46, 7.56], [8.21, 2.56, 3.08], [2.53, 6.99, 9.43], [2.55, 6.04, 1.85], [3.37, 4.79, 8.33], [1.59, 4.3, 6.66], [10.05, 8.3, 5.6], [5.39, 0.59, 4.76], [10.15, 5.02, 2.02], [2.2, 9.6, 5.66], [3.32, 9.27, 8.76], [1.41, 2.13, 8.22], [8.43, 7.75, 9.67], [6.38, 0.53, 7.29], [0.7, 6.56, 4.16], [2.93, 1.22, 2.89], [6.29, 3.97, 1.6], [9.41, 1.97, 9.57], [5.58, 6.58, 2.68], [5.39, 8.47, 5.65], [6.87, 9.02, 1.95], [9.7, 3.98, 4.8], [7.14, 3.58, 8.13], [8.64, 10.07, 8.67], [9.03, 4.69, 9.7], [9.09, 7.63, 2.62], [0.58, 9.28, 3.48], [6.73, 3.86, 4.55], [9.85, 6.19, 7.72], [4.59, 2.47, 8.79], [4.61, 6.83, 0.4], [5.96, 1.45, 2.19], [7.28, 5.92, 7.2], [8.44, 1.76, 5.92], [4.5, 9.55, 2.81], [4.51, 3.45, 3.57], [5.32, 4.71, 9.94], [7.68, 6.88, 4.45], [5.19, 5.98, 5.5], [4.77, 3.63, 6.42], [4.82, 6.93, 7.76], [0.44, 7.77, 0.65], [2.43, 2.22, 5.49], [7.63, 10.02, 4.31], [3.51, 3.43, 1.03], [0.16, 1.57, 4.14], [0.82, 8.48, 8.2], [3.56, 0.82, 7.13], [2.75, 8.92, 1.11], [3.16, 7.58, 4.18], [9.34, 10.1, 1.12], [7.52, 6.32, 1.22], [1.67, 3.83, 3.29], [0.57, 2.14, 1.2], [1.19, 10.32, 9.81], [2.36, 7.11, 6.38]], "Zr": [[0.42, 2.71, 5.99], [9.62, 10.32, 4.84], [8.01, 1.69, 8.03], [9.37, 6.21, 0.51], [1.51, 6.02, 7.79], [7.5, 9.51, 10.34], [5.41, 2.57, 0.3], [5.49, 4.9, 7.87], [9.18, 8.26, 7.82]]}}, "density": {"method": "The volume that VASP's r²SCAN+rVV10 gave after the learned potential's quench.", "known_error": "It was 4% from the measured density (root mean square) in 45 oxide glasses and dense films.", "g_per_cm3": 5.35}, "thermal_conductivity": {"method": "Calculated by the harmonic theory of Allen and Feldman, in r²SCAN+rVV10 without spin, by our plane-wave PAW DFT code. That relaxed the cell's atoms again at its volume, to 0.003 eV/Å, and found its force constants by perturbation theory, at 500 eV and Γ. They were interpolated to 4×4×4 wavevectors, with the long-ranged forces of the Born charges. A mode's diffusivity sums its couplings to the others by the heat flux, and we gave that sum's delta function a Gaussian's standard deviation of 1.4 meV, which is four spacings of the lower half of the modes. The modes have Bose–Einstein statistics, and the structure is frozen at every temperature. Anharmonicity, the long free paths of sound waves, any electrons' heat and a film's interfaces are left out.", "known_error": "It usually reads low, and it failed its check on films. For about 55 bulk oxide glasses at room temperature, it gave a median 0.8 of the measured value, and 0.65 to 1.1 for eight in ten. About a quarter of those were measured as diffusivities, which we multiplied by our own heat capacities. For 19 oxide and nitride films the median was 0.8 too, but that range was 0.5 to 1.6, and it predicted the changes between one laboratory's films no better than assuming none. In–Zn and In–Ga–Zn oxides read 0.45 to 0.75, and no oxide of Hf or Zr could be checked. Other temperatures are nearly unchecked, and the cold values can be much lower still, as Si₃N₄'s was at 100 K.", "at_300_k_w_per_m_k": 1.06, "along_x_y_and_z_at_300_k_w_per_m_k": [1.11, 1.07, 0.996], "by_temperature_w_per_m_k": {"100 K": 0.415, "150 K": 0.642, "200 K": 0.823, "250 K": 0.959, "300 K": 1.06, "400 K": 1.19, "500 K": 1.26, "600 K": 1.3}}, "dielectric_response": {"method": "Perturbation theory in r²SCAN+rVV10 by our DFT code, on a shifted 2×2×2 mesh, with the ions' part from the harmonic modes at Γ. One soft mode can dominate that part in a cell.", "known_error": "These weren't themselves checked against measurements. In 356 oxide cells both constants were a median 2% above those of a method in VASP, whose static constant erred by about 25% against measured oxides. That one was 1.6 to 1.8 times too high for five of nine films with much La or Zr, and only 0.4 to 0.6 of the four highest measured constants, those of Nb₂O₅, SrTa₂O₆, LaLuO₃ and a bismuth borate.", "electronic_dielectric_constant": 3.69, "static_dielectric_constant": 14.3, "mean_born_charges_e": {"Al": 2.97, "Hf": 4.68, "O": -2.19, "Zr": 4.87}}, "run_times": ["r²SCAN+rVV10 relaxation, perturbation theory with a field and Allen–Feldman sums in our DFT code (98 atoms): 439 s on 16 vCPUs (AMD EPYC)."]}